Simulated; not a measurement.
{"material": "YScO₃/Sr₀.₅Pb₀.₅SnO₃ on NdScO₃(001)", "family": "junctions of perovskite oxides", "design": {"substrate": "NdScO3", "face": "001", "first": "YScO3", "second": "Sr0.5Pb0.5SnO3"}, "junction": "YScO₃/Sr₀.₅Pb₀.₅SnO₃ on NdScO₃(001)", "structure": "perovskite", "substrate": "NdScO₃", "face": "(001)", "method": {"program": "dft", "version": "0.2.0 for most permittivities and relaxations of superlattices", "settings": "PAW at 520 eV. Each layer is relaxed in r²SCAN as a strained bulk crystal. Its band edges are those of a dielectric-dependent hybrid, which is PBE0 with its share of exact exchange set once to the inverse of the layer's electronic permittivity in r²SCAN. r²SCAN adds the shifts from a finer k-mesh and from spin–orbit coupling. The potentials at the atoms of an r²SCAN superlattice line up the two layers, whose middles are held while the interfaces relax, and the barriers are the mean of its two interfaces'."}, "check_against_measurements": {"summary": "The barrier for holes was compared with five measured junctions (Schafranek et al., 2011; Treske et al., 2015; Baniecki et al., 2017; Kim et al., 2019; Hoffmann et al., 2026), which are too few for a verdict. Two of the five are photoemission values that their authors think 0.3 and 0.4 eV too small, and two more junctions were left out since laboratories disagree. Its mean error was 0.58 eV in a value, more than the measured values' mean size of 0.34 eV, and 0.43 eV in a change between two junctions, which beats predicting no change (0.73 eV) only through one of the five. Two barriers calculated as 1.1 eV were measured as 0.16 and 0.30 eV, and one calculated as −0.54 eV as 0.15 eV. HSE06, which hadn't been chosen beforehand, did better on the same five, with 0.37 eV in a value and 0.16 eV in a change. The barrier for electrons did worse than predicting no change, with a mean error of 1.2 eV on six junctions, whose values were derived from valence offsets and gaps, or from tunnelling fits that their authors call underestimates (Kim et al., 2017 and 2019; Cho et al., 2021). Alloys and the gaps are unchecked.", "properties": {"barrier for holes": {"bar": "missed, with too few cases, an error in a change of 0.43 eV, against a bar of 0.35 and 0.73 for predicting no change, and an error in a value of 0.58 eV, against a bar of 0.17", "least_change_taken_as_resolved": "0.75 eV"}}, "failed": {"barrier for electrons": "an error in a change of 0.83 eV, against a bar of 0.13 and 0.27 for predicting no change"}}, "warnings": "An alloy is one small ordered cell, the interfaces are undoped, and the atoms don't vibrate. Whether a layer could be grown, or would relax its strain, separate or take another structure, is untested. Each bulk layer keeps a centre of inversion, so a ferroelectric is calculated unpolarised. The superlattice's free planes can polarise. In five junctions with a titanate, barring their moves in the plane changed the r²SCAN line-up by up to 0.05 eV. Relaxed in the DFT code's r²SCAN, eleven alloys' lattice constants lay from 0.1% below to 0.8% above the interpolated ones, so an alloy's strains can be out by that much. Two B cations in equal amounts are in rock-salt order, whose gap may be far from a random alloy's. The layers share an AO plane at one interface and a BO₂ plane at the other, and the barriers are the mean of the two. Those planes leave no charge even where the cations' valences differ, so any electron gas is left out.", "definitions": "The barrier for electrons is the second layer's conduction edge less the first's, and that for holes is the first's valence edge less the second's. Of the four methods, the last is the result, and the only one that the check against measurements speaks of. The substrate only sets the lattice in the plane. Strain is positive under tension, against a lattice that in an alloy is interpolated linearly between calculated ones.", "barriers_from_the_first_layer_into_the_second_eV": {"r²SCAN": {"electrons": -2.156, "holes": -0.182}, "HSE06": {"electrons": -2.571, "holes": -0.349}, "dielectric-dependent hybrid": {"electrons": -2.625, "holes": -0.432}, "that hybrid with spin–orbit coupling": {"electrons": -2.635, "holes": -0.439}}, "calculated_alignment": "straddling (type I)", "layers": [{"material": "YScO₃", "is_an_ordered_model_of_an_alloy": false, "strains_along_the_cell_vectors_in_the_plane_percent": [1.96, 1.96], "principal_strains_in_the_plane_percent": [1.96, 1.96], "strain_along_the_growth_percent": -1.5, "mean_bonds_A": {"Sc–O": 2.116}, "mean_B_O_B_angles_degrees": {"in the plane": 142.0, "across the plane": 135.3}, "electronic_permittivity_r2scan": 4.36, "share_of_exact_exchange": 0.229, "orbitals_of_the_edges_r2scan": {"valence": {"O 2p": 0.989, "Y 4d": 0.006}, "conduction": {"O 2p": 0.057, "Sc 3d": 0.803, "Y 4d": 0.139}}, "gap_eV": {"r²SCAN": 4.648, "HSE06": 5.88, "dielectric-dependent hybrid": 6.422, "that hybrid with spin–orbit coupling": 6.42}, "structure_before_relaxing_A": {"symbols": ["O", "O", "O", "O", "O", "O", "O", "O", "O", "O", "O", "O", "Sc", "Sc", "Sc", "Sc", "Y", "Y", "Y", "Y"], "cell": [[5.683, 0.0, 0.0], [0.0, 5.683, 0.0], [0.0, 0.0, 7.791931]], "positions": [[1.278675, 1.562825, -0.194794], [4.120175, 1.278675, 0.194794], [1.562825, 4.404325, -0.194794], [4.404325, 4.120175, 0.194794], [0.284156, 0.0, 1.947983], [2.557344, 2.8415, 1.947983], [1.278675, 1.562825, 4.09076], [4.120175, 1.278675, 3.701172], [1.562825, 4.404325, 4.09076], [4.404325, 4.120175, 3.701172], [-0.284156, 0.0, 5.843948], [3.125656, 2.8415, 5.843948], [0.0, 0.0, 0.0], [2.8415, 2.8415, 0.0], [0.0, 0.0, 3.895966], [2.8415, 2.8415, 3.895966], [2.8415, 0.0, 1.947983], [0.0, 2.8415, 1.947983], [2.8415, 0.0, 5.843948], [0.0, 2.8415, 5.843948]]}, "structure_after_relaxing_A": {"symbols": ["O", "O", "O", "O", "O", "O", "O", "O", "O", "O", "O", "O", "Sc", "Sc", "Sc", "Sc", "Y", "Y", "Y", "Y"], "cell": [[5.683, 0.0, 0.0], [0.0, 5.683, 0.0], [0.0, 0.0, 7.764592]], "positions": [[1.082294, 1.767545, 7.27172], [3.923794, 1.073955, 0.492873], [1.759206, 4.609045, 7.27172], [4.600706, 3.915455, 0.492873], [0.726324, 0.332203, 1.941148], [2.115176, 3.173703, 1.941148], [1.082294, 1.767545, 4.375169], [3.923794, 1.073955, 3.389424], [1.759206, 4.609045, 4.375169], [4.600706, 3.915455, 3.389424], [4.956676, -0.332203, 5.823444], [3.567824, 2.509297, 5.823444], [0.0, 0.0, 0.0], [2.8415, 2.8415, 0.0], [-0.0, 0.0, 3.882296], [2.8415, 2.8415, 3.882296], [2.894314, -0.31343, 1.941148], [-0.052814, 2.52807, 1.941148], [2.788686, 0.31343, 5.823444], [0.052814, 3.15493, 5.823444]]}}, {"material": "Sr₀.₅Pb₀.₅SnO₃", "is_an_ordered_model_of_an_alloy": true, "strains_along_the_cell_vectors_in_the_plane_percent": [-1.01, -1.01], "principal_strains_in_the_plane_percent": [-1.01, -1.01], "strain_along_the_growth_percent": 0.98, "mean_bonds_A": {"Sn–O": 2.058}, "mean_B_O_B_angles_degrees": {"in the plane": 157.8, "across the plane": 160.8}, "electronic_permittivity_r2scan": 4.72, "share_of_exact_exchange": 0.212, "orbitals_of_the_edges_r2scan": {"valence": {"O 2s": 0.006, "O 2p": 0.736, "Sn 5p": 0.01, "Pb 6s": 0.244}, "conduction": {"O 2s": 0.149, "O 2p": 0.256, "Sn 5s": 0.533, "Sr 5s": 0.016, "Pb 6s": 0.042}}, "gap_eV": {"r²SCAN": 2.309, "HSE06": 2.96, "dielectric-dependent hybrid": 3.365, "that hybrid with spin–orbit coupling": 3.345}, "structure_before_relaxing_A": {"symbols": ["O", "O", "O", "O", "O", "O", "O", "O", "O", "O", "O", "O", "Sn", "Sn", "Sn", "Sn", "Sr", "Pb", "Sr", "Pb"], "cell": [[5.683, 0.0, 0.0], [0.0, 5.683, 0.0], [0.0, 0.0, 8.168616]], "positions": [[1.278675, 1.562825, -0.204215], [4.120175, 1.278675, 0.204215], [1.562825, 4.404325, -0.204215], [4.404325, 4.120175, 0.204215], [0.28415, 0.0, 2.042154], [2.55735, 2.8415, 2.042154], [1.278675, 1.562825, 4.288523], [4.120175, 1.278675, 3.880093], [1.562825, 4.404325, 4.288523], [4.404325, 4.120175, 3.880093], [-0.28415, 0.0, 6.126462], [3.12565, 2.8415, 6.126462], [0.0, 0.0, 0.0], [2.8415, 2.8415, 0.0], [0.0, 0.0, 4.084308], [2.8415, 2.8415, 4.084308], [2.8415, 0.0, 2.042154], [0.0, 2.8415, 2.042154], [2.8415, 0.0, 6.126462], [0.0, 2.8415, 6.126462]]}, "structure_after_relaxing_A": {"symbols": ["O", "O", "O", "O", "O", "O", "O", "O", "O", "O", "O", "O", "Sn", "Sn", "Sn", "Sn", "Sr", "Pb", "Sr", "Pb"], "cell": [[5.683, 0.0, 0.0], [0.0, 5.683, 0.0], [0.0, 0.0, 8.19832]], "positions": [[1.233062, 1.607576, 7.902158], [4.028214, 1.190723, 0.214645], [1.654786, 4.492277, 7.983675], [4.449938, 4.075424, 0.296162], [0.338861, 0.074648, 2.04958], [2.495838, 2.86623, 2.04958], [1.233062, 1.607576, 4.395323], [4.028214, 1.190723, 3.884515], [1.654786, 4.492277, 4.313805], [4.449938, 4.075424, 3.802998], [5.344139, -0.074648, 6.14874], [3.187162, 2.81677, 6.14874], [0.0, -0.0, -0.0], [2.8415, 2.8415, -0.0], [0.0, -0.0, 4.09916], [2.8415, 2.8415, 4.09916], [2.871354, -0.134872, 2.04958], [-0.008557, 2.735797, 2.04958], [2.811646, 0.134872, 6.14874], [0.008557, 2.947203, 6.14874]]}}], "superlattice": {"thicknesses_A": {"Sr₀.₅Pb₀.₅SnO₃": 22.5, "YScO₃": 25.2}, "atoms_held": [1, 3, 6, 8, 11, 14, 17, 20, 23, 26, 29, 31, 34, 36, 39, 42, 45, 48, 51, 53, 56, 59, 63, 66, 70, 73, 76, 79, 82, 85, 89, 92, 95, 98, 102, 105, 108, 111, 115, 118], "structure_before_relaxing_A": {"symbols": ["O", "O", "O", "O", "O", "O", "O", "O", "O", "O", "O", "O", "O", "O", "O", "O", "O", "O", "O", "O", "O", "O", "O", "O", "O", "O", "O", "O", "O", "O", "O", "O", "O", "Sn", "Sn", "Sn", "Sn", "Sn", "Sn", "Sn", "Sn", "Sn", "Sn", "Sn", "Sr", "Sr", "Sr", "Pb", "Pb", "Pb", "Sr", "Sr", "Pb", "Pb", "Pb", "O", "O", "O", "O", "O", "O", "O", "O", "O", "O", "O", "O", "O", "O", "O", "O", "O", "O", "O", "O", "O", "O", "O", "O", "O", "O", "O", "O", "O", "O", "O", "O", "O", "O", "O", "O", "O", "O", "O", "Sc", "Sc", "Sc", "Sc", "Sc", "Sc", "Sc", "Sc", "Sc", "Sc", "Sc", "Sc", "Sc", "Y", "Y", "Y", "Y", "Y", "Y", "Y", "Y", "Y", "Y", "Y", "Y", "Y"], "cell": [[5.683, 0.0, 0.0], [0.0, 5.683, 0.0], [0.0, 0.0, 47.780304]], "positions": [[1.233062, 1.607576, 47.484142], [1.233062, 1.607576, 7.902158], [1.233062, 1.607576, 16.100478], [4.028214, 1.190723, 8.412965], [4.028214, 1.190723, 16.611285], [1.654786, 4.492277, 47.565659], [1.654786, 4.492277, 7.983675], [1.654786, 4.492277, 16.181995], [4.449938, 4.075424, 8.494482], [4.449938, 4.075424, 16.692802], [0.338861, 0.074648, 2.04958], [0.338861, 0.074648, 10.2479], [0.338861, 0.074648, 18.44622], [2.495838, 2.86623, 2.04958], [2.495838, 2.86623, 10.2479], [2.495838, 2.86623, 18.44622], [1.233062, 1.607576, 4.395323], [1.233062, 1.607576, 12.593643], [1.233062, 1.607576, 20.791963], [4.028214, 1.190723, 3.884515], [4.028214, 1.190723, 12.082835], [4.028214, 1.190723, 20.281155], [1.654786, 4.492277, 4.313805], [1.654786, 4.492277, 12.512125], [1.654786, 4.492277, 20.710445], [4.449938, 4.075424, 3.802998], [4.449938, 4.075424, 12.001318], [4.449938, 4.075424, 20.199638], [5.344139, 5.608352, 6.14874], [5.344139, 5.608352, 14.34706], [3.187162, 2.81677, 6.14874], [3.187162, 2.81677, 14.34706], [3.187162, 2.81677, 22.54538], [-0.0, 0.0, -0.0], [-0.0, 0.0, 8.19832], [-0.0, 0.0, 16.39664], [2.8415, 2.8415, 8.19832], [2.8415, 2.8415, 16.39664], [-0.0, 0.0, 4.09916], [-0.0, 0.0, 12.29748], [-0.0, 0.0, 20.4958], [2.8415, 2.8415, 4.09916], [2.8415, 2.8415, 12.29748], [2.8415, 2.8415, 20.4958], [2.871354, 5.548128, 2.04958], [2.871354, 5.548128, 10.2479], [2.871354, 5.548128, 18.44622], [5.674443, 2.735797, 2.04958], [5.674443, 2.735797, 10.2479], [5.674443, 2.735797, 18.44622], [2.811646, 0.134872, 6.14874], [2.811646, 0.134872, 14.34706], [0.008557, 2.947203, 6.14874], [0.008557, 2.947203, 14.34706], [0.008557, 2.947203, 22.54538], [1.082294, 1.767545, 23.993656], [1.082294, 1.767545, 31.758248], [1.082294, 1.767545, 39.52284], [3.923794, 1.073955, 24.979401], [3.923794, 1.073955, 32.743993], [3.923794, 1.073955, 40.508585], [3.923794, 1.073955, 0.492873], [1.759206, 4.609045, 23.993656], [1.759206, 4.609045, 31.758248], [1.759206, 4.609045, 39.52284], [4.600706, 3.915455, 24.979401], [4.600706, 3.915455, 32.743993], [4.600706, 3.915455, 40.508585], [4.600706, 3.915455, 0.492873], [0.726324, 0.332203, 26.427676], [0.726324, 0.332203, 34.192268], [0.726324, 0.332203, 41.95686], [2.115176, 3.173703, 26.427676], [2.115176, 3.173703, 34.192268], [2.115176, 3.173703, 41.95686], [1.082294, 1.767545, 28.861697], [1.082294, 1.767545, 36.626289], [1.082294, 1.767545, 44.390881], [3.923794, 1.073955, 27.875952], [3.923794, 1.073955, 35.640544], [3.923794, 1.073955, 43.405136], [1.759206, 4.609045, 28.861697], [1.759206, 4.609045, 36.626289], [1.759206, 4.609045, 44.390881], [4.600706, 3.915455, 27.875952], [4.600706, 3.915455, 35.640544], [4.600706, 3.915455, 43.405136], [4.956676, 5.350797, 22.54538], [4.956676, 5.350797, 30.309972], [4.956676, 5.350797, 38.074564], [4.956676, 5.350797, 45.839156], [3.567824, 2.509297, 30.309972], [3.567824, 2.509297, 38.074564], [3.567824, 2.509297, 45.839156], [0.0, 0.0, 24.486528], [0.0, 0.0, 32.25112], [0.0, 0.0, 40.015712], [2.8415, 2.8415, 24.486528], [2.8415, 2.8415, 32.25112], [2.8415, 2.8415, 40.015712], [2.8415, 2.8415, -0.0], [0.0, 0.0, 28.368824], [0.0, 0.0, 36.133416], [0.0, 0.0, 43.898008], [2.8415, 2.8415, 28.368824], [2.8415, 2.8415, 36.133416], [2.8415, 2.8415, 43.898008], [2.894314, 5.36957, 26.427676], [2.894314, 5.36957, 34.192268], [2.894314, 5.36957, 41.95686], [5.630186, 2.52807, 26.427676], [5.630186, 2.52807, 34.192268], [5.630186, 2.52807, 41.95686], [2.788686, 0.31343, 22.54538], [2.788686, 0.31343, 30.309972], [2.788686, 0.31343, 38.074564], [2.788686, 0.31343, 45.839156], [0.052814, 3.15493, 30.309972], [0.052814, 3.15493, 38.074564], [0.052814, 3.15493, 45.839156]]}, "structure_after_relaxing_A": {"symbols": ["O", "O", "O", "O", "O", "O", "O", "O", "O", "O", "O", "O", "O", "O", "O", "O", "O", "O", "O", "O", "O", "O", "O", "O", "O", "O", "O", "O", "O", "O", "O", "O", "O", "Sn", "Sn", "Sn", "Sn", "Sn", "Sn", "Sn", "Sn", "Sn", "Sn", "Sn", "Sr", "Sr", "Sr", "Pb", "Pb", "Pb", "Sr", "Sr", "Pb", "Pb", "Pb", "O", "O", "O", "O", "O", "O", "O", "O", "O", "O", "O", "O", "O", "O", "O", "O", "O", "O", "O", "O", "O", "O", "O", "O", "O", "O", "O", "O", "O", "O", "O", "O", "O", "O", "O", "O", "O", "O", "O", "Sc", "Sc", "Sc", "Sc", "Sc", "Sc", "Sc", "Sc", "Sc", "Sc", "Sc", "Sc", "Sc", "Y", "Y", "Y", "Y", "Y", "Y", "Y", "Y", "Y", "Y", "Y", "Y", "Y"], "cell": [[5.683, 0.0, 0.0], [0.0, 5.683, 0.0], [0.0, 0.0, 47.780304]], "positions": [[1.130487, 1.625252, 47.277834], [1.233062, 1.607576, 7.902158], [1.261326, 1.584133, 16.084913], [4.028214, 1.190723, 8.412965], [4.056708, 1.222132, 16.634258], [1.6315, 4.509568, 47.298685], [1.654786, 4.492277, 7.983675], [1.641031, 4.478124, 16.147194], [4.449938, 4.075424, 8.494482], [4.43319, 4.095424, 16.696061], [0.367408, -0.034219, 2.037945], [0.338861, 0.074648, 10.2479], [0.400018, 0.03767, 18.451283], [2.50478, 2.912454, 2.069898], [2.495838, 2.86623, 10.2479], [2.453611, 2.921613, 18.455313], [1.260925, 1.567981, 4.423187], [1.233062, 1.607576, 12.593643], [1.315889, 1.548914, 20.902458], [4.037534, 1.18176, 3.893113], [4.028214, 1.190723, 12.082835], [4.060499, 1.231176, 20.133795], [1.635506, 4.469238, 4.359362], [1.654786, 4.492277, 12.512125], [1.756057, 4.587633, 20.880061], [4.453643, 4.074158, 3.806585], [4.449938, 4.075424, 12.001318], [4.473813, 4.090546, 20.069571], [5.33527, 5.59603, 6.156864], [5.344139, 5.608352, 14.34706], [3.193365, 2.81606, 6.150213], [3.187162, 2.81677, 14.34706], [3.29503, 2.601105, 22.460517], [-0.051701, 0.004287, 0.005535], [0.0, 0.0, 8.19832], [0.010875, 0.001643, 16.401183], [2.8415, 2.8415, 8.19832], [2.830875, 2.847619, 16.396938], [0.00468, 0.00118, 4.110048], [0.0, 0.0, 12.29748], [-0.010856, 0.005546, 20.494717], [2.836727, 2.830331, 4.100693], [2.8415, 2.8415, 12.29748], [2.877057, 2.87913, 20.482481], [2.861391, 5.517846, 2.121622], [2.871354, 5.548128, 10.2479], [2.881333, 5.556362, 18.426165], [5.67957, 2.801833, 2.073823], [5.674443, 2.735797, 10.2479], [5.621935, 2.740696, 18.406343], [2.812948, 0.133008, 6.158872], [2.811646, 0.134872, 14.34706], [0.012126, 2.95314, 6.148294], [0.008557, 2.947203, 14.34706], [0.058717, 2.942696, 22.568186], [1.231814, 1.656758, 24.074704], [1.082294, 1.767545, 31.758248], [1.080773, 1.770963, 39.520678], [4.031576, 1.139572, 24.92406], [3.923794, 1.073955, 32.743993], [3.928989, 1.084686, 40.507271], [3.869226, 0.988996, 0.23772], [1.916087, 4.7005, 24.078034], [1.759206, 4.609045, 31.758248], [1.753748, 4.609742, 39.517361], [4.605607, 3.96219, 25.025174], [4.600706, 3.915455, 32.743993], [4.58669, 3.931888, 40.523781], [4.632983, 3.886376, 0.240136], [0.736876, 0.308354, 26.433202], [0.726324, 0.332203, 34.192268], [0.740906, 0.341213, 41.947518], [2.120041, 3.184442, 26.426096], [2.115176, 3.173703, 34.192268], [2.104871, 3.181568, 41.952419], [1.091468, 1.757289, 28.852395], [1.082294, 1.767545, 36.626289], [1.082205, 1.76723, 44.399407], [3.947833, 1.085601, 27.827429], [3.923794, 1.073955, 35.640544], [3.942827, 1.087598, 43.387798], [1.750484, 4.590436, 28.888523], [1.759206, 4.609045, 36.626289], [1.770713, 4.619281, 44.388942], [4.619813, 3.898183, 27.899169], [4.600706, 3.915455, 35.640544], [4.609289, 3.919474, 43.422755], [5.046712, 5.663794, 22.453538], [4.952423, 5.352993, 30.310361], [4.956676, 5.350797, 38.074564], [4.99195, 5.384827, 45.817209], [3.568842, 2.500565, 30.307162], [3.567824, 2.509297, 38.074564], [3.522596, 2.530345, 45.817598], [0.064913, -0.050604, 24.488311], [0.0, 0.0, 32.25112], [0.002356, 0.005007, 40.01063], [2.857861, 2.869112, 24.510375], [2.8415, 2.8415, 32.25112], [2.834587, 2.84548, 40.014506], [2.884181, 2.822501, 0.023567], [0.008397, -0.01542, 28.367627], [0.0, 0.0, 36.133416], [0.022404, 0.002962, 43.871832], [2.847257, 2.851528, 28.366505], [2.8415, 2.8415, 36.133416], [2.82865, 2.845014, 43.89101], [2.920047, 5.397388, 26.355005], [2.894314, 5.36957, 34.192268], [2.908674, 5.372769, 41.95413], [5.62743, 2.497976, 26.450383], [5.630186, 2.52807, 34.192268], [5.615936, 2.530569, 41.956509], [2.794189, 0.346502, 22.541952], [2.783463, 0.310944, 30.31337], [2.788686, 0.31343, 38.074564], [2.771741, 0.325298, 45.864937], [0.055924, 3.153249, 30.29777], [0.052814, 3.15493, 38.074564], [0.026282, 3.148166, 45.84559]]}}, "run_times": ["r²SCAN relaxation of a strained layer in the DFT code, 4 runs (20 atoms): 25 to 34 s each on 16 vCPUs (AMD EPYC).", "r²SCAN bands and permittivity of a strained layer in the DFT code, 2 runs (20 atoms): 61 to 126 s each on 16 vCPUs (AMD EPYC, Intel Xeon).", "r²SCAN, HSE06, dielectric-dependent hybrid and spin–orbit levels of a strained layer in the DFT code, 2 runs (20 atoms): 94 to 265 s each on 16 vCPUs (AMD EPYC, Intel Xeon).", "r²SCAN relaxation of the superlattice (120 atoms): 389 s on 16 vCPUs (Intel Xeon)."]}